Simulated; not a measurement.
{"formula": "SiC", "space_group": "R3m", "property": "Bader charges", "method": {"name": "r²SCAN, with Bader's analysis of the density", "program": "our DFT code", "known_error": "In our tests on over 100 crystals, our DFT code's and VASP's mean charges of an element differed by 0.01 e in the median, and by about 0.3 e at most, in perchlorates, where our DFT code's match a calculation with all the electrons."}, "notes": ["A Bader charge is not an oxidation state: in a salt it's usually smaller, and in an alloy it also counts how the atoms share the space.", "Our own script averages the atoms' charges, and gives any maximum of the density on a bond between two like atoms of a non-metal or metalloid to those atoms.", "The remaining notes are on the crystal's structure and ground state.", "The gap in r²SCAN is typically 20 to 30% too narrow, by our tests."], "caution": "The crystal's structure or ground state is in some doubt; see the notes after the results.", "structure": {"cell": {"a": 3.078, "c": 219.052}, "sites": [["Si", "3a", 0, 0, 0], ["Si", "3a", 0, 0, 0.023], ["Si", "3a", 0, 0, 0.046], ["Si", "3a", 0, 0, 0.092], ["Si", "3a", 0, 0, 0.115], ["Si", "3a", 0, 0, 0.1609], ["Si", "3a", 0, 0, 0.1839], ["Si", "3a", 0, 0, 0.2299], ["Si", "3a", 0, 0, 0.2529], ["Si", "3a", 0, 0, 0.2989], ["Si", "3a", 0, 0, 0.3219], ["Si", "3a", 0, 0, 0.3678], ["Si", "3a", 0, 0, 0.4023], ["Si", "3a", 0, 0, 0.4368], ["Si", "3a", 0, 0, 0.4713], ["Si", "3a", 0, 0, 0.5058], ["Si", "3a", 0, 0, 0.5402], ["Si", "3a", 0, 0, 0.5747], ["Si", "3a", 0, 0, 0.6092], ["Si", "3a", 0, 0, 0.6437], ["Si", "3a", 0, 0, 0.6782], ["Si", "3a", 0, 0, 0.7241], ["Si", "3a", 0, 0, 0.7471], ["Si", "3a", 0, 0, 0.7931], ["Si", "3a", 0, 0, 0.8161], ["Si", "3a", 0, 0, 0.8621], ["Si", "3a", 0, 0, 0.8851], ["Si", "3a", 0, 0, 0.931], ["Si", "3a", 0, 0, 0.954], ["C", "3a", 0, 0, 0.0086], ["C", "3a", 0, 0, 0.0316], ["C", "3a", 0, 0, 0.0546], ["C", "3a", 0, 0, 0.1006], ["C", "3a", 0, 0, 0.1236], ["C", "3a", 0, 0, 0.1695], ["C", "3a", 0, 0, 0.1925], ["C", "3a", 0, 0, 0.2385], ["C", "3a", 0, 0, 0.2615], ["C", "3a", 0, 0, 0.3075], ["C", "3a", 0, 0, 0.3305], ["C", "3a", 0, 0, 0.3765], ["C", "3a", 0, 0, 0.411], ["C", "3a", 0, 0, 0.4454], ["C", "3a", 0, 0, 0.4799], ["C", "3a", 0, 0, 0.5144], ["C", "3a", 0, 0, 0.5489], ["C", "3a", 0, 0, 0.5834], ["C", "3a", 0, 0, 0.6179], ["C", "3a", 0, 0, 0.6523], ["C", "3a", 0, 0, 0.6868], ["C", "3a", 0, 0, 0.7328], ["C", "3a", 0, 0, 0.7558], ["C", "3a", 0, 0, 0.8017], ["C", "3a", 0, 0, 0.8247], ["C", "3a", 0, 0, 0.8707], ["C", "3a", 0, 0, 0.8937], ["C", "3a", 0, 0, 0.9397], ["C", "3a", 0, 0, 0.9627]], "relaxed_in": "r²SCAN", "starting_structure": "a calculated one from the Materials Project"}, "values": {"mean_charges_e": {"Si": 2.88, "C": -2.88}, "mean_basin_volumes_Å3": {"Si": 4.3, "C": 16.4}}, "ground_state": {"method": "r²SCAN", "program": "our DFT code", "energy_above_hull_meV_per_atom": 0, "magnetic_order": "none"}, "notes_on_the_results": {"notes": ["The remaining notes are on the crystal's structure and ground state.", "Another structure of this formula is level with the crystal within the error of its estimate. The estimate rests on a stored DFT result in VASP's r²SCAN, shifted by a fit to the scale of our DFT code's r²SCAN. Only the shift depends on a structure that a learned potential relaxed."]}, "run_times": {"this_property": ["Our DFT code, r²SCAN single point with Bader charges (58 atoms, 169 k-points): 2.0 min on 16 vCPUs (Intel Xeon)."]}}